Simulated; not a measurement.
{"formula": "CaAl2O(BO3)2", "space_group": "R-3c", "property": "quasiparticle band gap", "method": {"name": "G₀W₀ from r²SCAN, without phonons or spin–orbit coupling", "program": "dft", "known_error": "In our tests on 11 crystals to which it gave over 7 eV, G₀W₀ from r²SCAN missed the measured band gap by 0.45 eV on average and by up to 0.9, and was too wide in all five oxides and too narrow in three of four fluorides."}, "notes": ["Excitons absorb light below this gap: by some tens of meV in a covalent semiconductor, by up to several tenths of an eV in an oxide, and by 1 to 4 eV where molecular ions or separate groups, such as NO₂⁻ or VO₄³⁻, hold them.", "The DFT code gives the quasiparticle levels, and our own scripts extrapolate them in plane waves and k-points and interpolate them onto a denser mesh of k-points.", "Coordinates of k are in the reciprocal axes of the conventional cell."], "caution": "Some of these results are doubtful; see the notes after them.", "values": {"band_gap_eV": 8.33, "gap_type": "direct, or nearly so", "valence_top_at": "Γ", "conduction_bottom_at": "Γ", "least_direct_gap_eV": 8.33, "numerical_error_eV": 0.1, "quasiparticle_weight_at_valence_top": 0.8, "quasiparticle_weight_at_conduction_bottom": 0.88, "gap_between_the_same_states_in_r²SCAN_eV": 5.46, "gap_between_the_same_states_with_bare_exchange_eV": 14.7}, "structure": {"cell": {"a": 4.821, "c": 46.675}, "sites": [["Ca", "6b", 0, 0, 0], ["Al", "12c", 0, 0, 0.2141], ["B", "12c", 0, 0, 0.1343], ["O", "6a", 0, 0, 0.25], ["O", "36f", 0.0316, 0.4032, 0.0314]], "relaxed_in": "r²SCAN", "starting_structure": "a calculated one from the Materials Project"}, "ground_state": {"method": "r²SCAN", "program": "dft", "energy_above_hull_meV_per_atom": 20, "band_gap_eV": 5.46, "magnetic_order": "none"}, "notes_on_the_results": {"notes": ["Other k-points, in another valley or along a flat band, lie so near an edge in energy that whether the gap is direct is too close to tell. Taken at face value, the valence band is about as high at a point near k = (0.21, 0, 0) as at Γ.", "On 25 k-points, with the screening and the empty bands cut off at 100 eV, G₀W₀'s gap is an unconverged 7.71 eV. Extrapolating the mesh, from 16 and 25 points, changes that by 0.00 eV. Extrapolating the basis, by runs with harder PAW files and cutoffs of up to 260 eV on a coarser mesh, and by a remainder that is fitted to higher cutoffs in small cells, changes it by +0.62 eV. The numerical error is about ±0.10 eV, mostly from the basis.", "Leaving out phonons usually makes so wide a gap wider than the real one, but G₀W₀ itself can fall short here, and the two errors then partly cancel: against measured gaps with the phonons' narrowing removed, G₀W₀ from r²SCAN was 0.3 eV too narrow in MgO and 0.9 in LiF."]}, "run_times": {"this_property": ["G₀W₀@r²SCAN quasiparticle energies with their ground state, 3 runs (24 atoms): from 19 s (4 k-points, 775 bands, 100 eV screening cutoff) to 35 s (4 k-points, 845 bands, 105 eV screening cutoff) on 4 vCPUs (AMD EPYC), summing to 84 s.", "G₀W₀@r²SCAN quasiparticle energies with their ground state, 3 runs (24 atoms): from 14 s (25 k-points, 775 bands, 100 eV screening cutoff) to 69 s (4 k-points, 3,061 bands, 260 eV screening cutoff) on 16 vCPUs (AMD EPYC), summing to 1.7 min.", "r²SCAN single point with band energies (24 atoms, 49 k-points, bands at 6 k-points): 11 s on 4 vCPUs (AMD EPYC).", "Together these used 34 vCPU-minutes."]}}